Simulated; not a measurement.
{"formula": "LaVI5O16", "space_group": "P2_1/c", "property": "a calculation that gave no result", "of": "relaxed structure and ground state", "method": {"name": "optB88-vdW", "program": "VASP 6.6.1", "in_general": "The crystal is relaxed with density functional theory in VASP, a plane-wave PAW code, using optB88-vdW, a nonlocal van der Waals functional, with spin. DFT starts from a learned potential's guess (PET-MAD or PET-OMat) where that lies near the starting structure, and from the starting structure too where the guess goes far. A few collinear magnetic orders are tried wherever a moment survives, and the relaxation keeps the starting symmetry unless such an order lowers it. All this is at 0 K, for perfectly ordered crystals, without zero-point energy, spin–orbit coupling or a Hubbard U. VASP gives the energies, forces and stresses, and our own optimiser moves the atoms and the cell, with the stress corrected for the finite cutoff."}, "notes": ["Its times may leave out other runs that it had begun."], "structure": {"relaxed_in": null, "starting_structure": "a measured one from the Crystallography Open Database", "before_relaxation": {"space_group": "P2_1/c", "cell": {"a": 7.562, "b": 18.102, "c": 12.624, "beta": 124.26}, "sites": [["La", "4e", 0.0119, 0.2338, 0.2602], ["V", "4e", 0.4961, 0.5013, 0.7682], ["I", "4e", 0.0297, 0.5051, 0.2408], ["I", "4e", 0.1288, 0.6293, 0.5518], ["I", "4e", 0.3129, 0.3264, 0.1024], ["I", "4e", 0.3457, 0.6629, 0.0658], ["I", "4e", 0.4579, 0.1247, 0.0631], ["O", "4e", 0.0091, 0.0928, 0.2105], ["O", "4e", 0.0487, 0.1763, 0.4525], ["O", "4e", 0.0943, 0.0515, 0.8741], ["O", "4e", 0.1725, 0.6612, 0.8931], ["O", "4e", 0.2021, 0.6964, 0.4763], ["O", "4e", 0.2177, 0.6822, 0.6935], ["O", "4e", 0.25, 0.1943, 0.9741], ["O", "4e", 0.267, 0.2214, 0.7094], ["O", "4e", 0.2819, 0.0786, 0.6346], ["O", "4e", 0.3116, 0.5223, 0.3], ["O", "4e", 0.318, 0.5646, 0.0859], ["O", "4e", 0.3306, 0.5186, 0.8061], ["O", "4e", 0.3479, 0.0881, 0.1507], ["O", "4e", 0.3518, 0.6863, 0.3128], ["O", "4e", 0.359, 0.57, 0.6107], ["O", "4e", 0.3959, 0.1667, 0.412]]}}, "notes_on_the_results": {"notes": ["It was stopped before it finished."]}, "run_times": {"this_calculation": ["The learned potential PET-OMat, first guess at the structure, which DFT may not use (92 atoms): 17 s on 4 vCPUs (Intel Xeon).", "VASP, optB88-vdW single point, 10 runs (92 atoms): from 20 min (6 k-points, spin-polarised, light settings) to 3.4 h (32 k-points, spin-polarised) on 32 vCPUs, summing to 12 h.", "The learned potential PET-OMat, finite-difference Hessian to precondition DFT's relaxation, 3 runs (92 atoms): 41 to 54 s each on 4 vCPUs (AMD EPYC), summing to 2.4 min.", "VASP, optB88-vdW relaxation, 3 runs (92 atoms, spin-polarised): from 85 min (4 k-points, 3 steps) to 4.4 h (4 k-points, 9 steps) on 32 vCPUs (AMD EPYC), summing to 9.2 h.", "VASP, optB88-vdW single point with band energies, unfinished (92 atoms, 18 k-points, spin-polarised): 10 h on 32 vCPUs (AMD EPYC).", "Together these used 994 vCPU-hours."]}}